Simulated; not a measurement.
{"formula": "C12H6N18ORb2", "space_group": "C2/c", "property": "Bader charges", "method": {"name": "r²SCAN+rVV10, with Bader's analysis of the density", "program": "our DFT code", "known_error": "In our tests on over 100 crystals, our DFT code's and VASP's mean charges of an element differed by 0.01 e in the median, and by about 0.3 e at most, in perchlorates, where our DFT code's match a calculation with all the electrons."}, "notes": ["Sites are numbered by element in the order of the structure's list, and are given only where an element's atoms differ by 0.05 e or more.", "A Bader charge is not an oxidation state: in a salt it's usually smaller, and in an alloy it also counts how the atoms share the space.", "Our own script averages the atoms' charges, and gives any maximum of the density on a bond between two like atoms of a non-metal or metalloid to those atoms.", "The remaining notes are on the crystal's structure and ground state.", "The gap in r²SCAN+rVV10 is typically 20 to 30% too narrow, by our tests."], "structure": {"cell": {"a": 19.989, "b": 5.003, "c": 21.23, "beta": 110.49}, "sites": [["Rb", "8f", 0.0928, 0.1686, 0.2175], ["C", "8f", 0.0206, 0.2833, 0.4528], ["C", "8f", 0.1222, 0.0703, 0.881], ["C", "8f", 0.1393, 0.3385, 0.5159], ["C", "8f", 0.2115, 0.102, 0.6135], ["C", "8f", 0.2289, 0.3646, 0.7949], ["C", "8f", 0.2382, 0.0577, 0.426], ["O", "4e", 0, 0.53, 0.25], ["N", "8f", 0.0378, 0.2021, 0.0643], ["N", "8f", 0.0639, 0.0567, 0.8426], ["N", "8f", 0.0819, 0.3973, 0.465], ["N", "8f", 0.1469, 0.1451, 0.5623], ["N", "8f", 0.1791, 0.3206, 0.747], ["N", "8f", 0.185, 0.1008, 0.9274], ["N", "8f", 0.1984, 0.4848, 0.5226], ["N", "8f", 0.2123, 0.0996, 0.1537], ["N", "8f", 0.2314, 0.2454, 0.3801], ["H", "8f", 0.0253, 0.3481, 0.7863], ["H", "8f", 0.1043, 0.0204, 0.5604], ["H", "8f", 0.1938, 0.365, 0.9873]], "relaxed_in": "r²SCAN+rVV10", "starting_structure": "a measured one from the Crystallography Open Database"}, "values": {"mean_charges_e": {"Rb": 0.9, "C": 1.74, "O": -1.25, "N": -1.38, "H": 0.57}, "charges_of_unlike_sites_e": {"C1": 1.75, "C2": 1.72, "C3": 1.81, "C4": 1.7, "C5": 1.7, "C6": 1.73, "N1": -1.38, "N2": -1.38, "N3": -1.43, "N4": -1.35, "N5": -1.38, "N6": -1.43, "N7": -1.37, "N8": -1.4, "N9": -1.28, "H1": 0.61, "H2": 0.56, "H3": 0.54}, "mean_basin_volumes_Å3": {"Rb": 26.9, "C": 6.0, "O": 20.6, "N": 17.6, "H": 2.1}}, "ground_state": {"method": "r²SCAN+rVV10", "program": "our DFT code", "energy_above_hull_meV_per_atom": 141, "magnetic_order": "none"}, "notes_on_the_results": {"notes": ["The basins leave out 4% of the cell, where the density is under 0.001 electrons per bohr³."]}, "run_times": {"this_property": ["Our DFT code, r²SCAN+rVV10 single point with Bader charges (78 atoms, 48 k-points): 71 s on 16 vCPUs (AMD EPYC)."]}}